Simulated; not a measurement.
{"molecule": "TeCl(NHMe)", "what": "The cross section and rate for the ionisation of chloro(methylamido)tellurium by electrons, with its polarisability, in the gas", "formula": "CH4ClNTe", "ligands": {"NHMe": "methylamido"}, "about": "Each species is calculated as one molecule in vacuum, in its lowest form found. Molecules are chosen to fill series, and some have never been made.", "series": ["The ions of MCl(NHMe), in the gas", "The ions of Te(NHMe)X, in the gas", "The ions of TeClX, in the gas", "The ions of TeCl₂₋ₙ(NHMe)ₙ, in the gas"], "method": {"structure": "The lowest form found of the neutral, a singlet, from starts that the learned potential OrbMol-v2 proposed. It was relaxed in ωB97X-D3(BJ), in PySCF.", "cross_section": "The binary-encounter-Bethe (BEB) model of Kim and Rudd (Phys. Rev. A 50, 3954), a formula with no fitted constant, on the binding and kinetic energies of Hartree–Fock orbitals from PySCF 2.15.1. Those are in def2-TZVP. The level with the largest share (93%) of the orbital that ωB97X-D3(BJ)'s ion lacks is moved to ωB97M-V's vertical ionisation energy, as is any that lies above that, and the others keep Hartree–Fock's energies, which are often too deep. The rates depend strongly on those levels, so they're rougher than the peak. It's the total over all the ions that a collision gives, but leaves out excitation followed by autoionisation. Orbitals of like energies are listed together. Atoms beyond Ne have that basis uncontracted, and SBKJC core potentials, after Huo and Kim (Chem. Phys. Lett. 319, 576). Ionisation from those cores is left out.", "on_G₀W₀'s_levels": "The same sum, on ωB97X-D3(BJ)'s orbitals in that basis, with their binding energies from PySCF's G₀W₀ (density-fitted, by analytic continuation), and with no level moved. Each estimates a band of the photoelectron spectrum, without spin–orbit coupling, though beyond about 20 eV a real band often breaks up into satellites. Levels that DFT puts deeper than 40 eV only keep DFT's energies, and are marked so. A level's make-up is Löwdin's, in the free atoms' orbitals.", "dipole_and_polarisability": "ωB97M-V without its VV10 term, in PySCF, with all electrons in x2c-TZVPPall and diffuse functions. The polarisability is the electronic part alone, from the dipole in small static fields."}, "checks_against_measurements": ["On 13 measured peak cross sections of main-group molecules (etchants, CO2 and halides of Si, Ga, Ge and Sn), BEB on Hartree–Fock's levels is off by a mean of 1.54 Å² (20.6%), and it misses the limits that were set beforehand (20% in values, 50% in their differences, and 85% of those with the right sign). Its mean signed error is -9.8%, and its largest is 3.71 Å². Its differences between related molecules are 38% off, and 10 of the 11 that are clearly not zero have the right sign. On those 13, BEB on G₀W₀'s levels is off by 22.7%, and misses the limits too. On 7 more (alcohols, oxides of nitrogen and C2H2), which are too few to judge, the two are off by 12.5% and 20.6%, or 16.1% and 19.5% with a rough value for SiMe4.", "The rates, and the cross sections away from the peak, aren't checked.", "On 240 measured photoelectron bands up to 20 eV, of 50 small closed-shell molecules with no metal (matched in order), G₀W₀ is off by a mean of 0.24 eV (1.6%) and at most 1.0 eV, which passes the limit of 3% that was set beforehand. On 58 measured first bands of closed shells, many with heavy atoms, G₀W₀ is off by a mean of 0.15 eV (1.3%) and at most 0.5 eV, which passes the limit of 3% that was set beforehand. Radicals' aren't checked.", "On 16 measured polarisabilities (of hydrides, halides, three metallocenes and OsO4), ωB97M-V is off by a mean of 0.31 Å³ (3.6%), which passes the limit of 6% that was set beforehand, as do its trends. It had no case like this one, so this counts as unchecked."], "vertical_ionisation_energy_eV": {"ωB97M-V": 8.47, "PBE0-D3(BJ)": 8.35, "r²SCAN-D4": 8.23, "B2GP-PLYP-D3(BJ)": 8.38, "CCSD(T)": 8.45}, "Hartree–Fock_orbitals_[binding_eV,kinetic_eV,electrons]": [[8.5, 15.3, 2, "moved to the ionisation energy"], [11.0, 39.4, 2], [11.9, 25.0, 2], [12.9, 21.4, 4], [14.3, 28.4, 2], [15.9, 31.9, 2], [16.5, 26.7, 2], [17.9, 32.0, 2], [21.6, 20.3, 2], [25.1, 35.3, 2], [29.2, 14.5, 2], [32.5, 45.4, 2], [306.5, 435.9, 2], [424.0, 601.9, 2]], "BEB_cross_section_Å²": {"10 eV": 0.457, "12 eV": 1.13, "15 eV": 2.79, "20 eV": 5.75, "30 eV": 9.7, "50 eV": 12.6, "70 eV": 13.0, "100 eV": 12.4, "200 eV": 9.48, "500 eV": 5.41, "1000 eV": 3.24}, "its_peak": {"eV": 66, "Å²": 13.0}, "BEB_rate_coefficient_for_Maxwellian_electrons_m³_per_s": {"kT = 2 eV": {"value": 6.2e-16, "with_the_methods'_highest_and_lowest_ionisation_energies": [6.2e-16, 7e-16]}, "kT = 3 eV": {"value": 4e-15, "with_the_methods'_highest_and_lowest_ionisation_energies": [4e-15, 4.4e-15]}, "kT = 5 eV": {"value": 2.2e-14, "with_the_methods'_highest_and_lowest_ionisation_energies": [2.2e-14, 2.3e-14]}, "kT = 10 eV": {"value": 1e-13, "with_the_methods'_highest_and_lowest_ionisation_energies": [1e-13, 1e-13]}}, "on_G₀W₀'s_levels": {"G₀W₀_levels_[binding_eV,kinetic_eV,electrons,make-up]": [[8.3, 16.1, 2, "83% Te 5p"], [10.0, 40.6, 2, "67% N 2p"], [11.3, 26.0, 2, "70% Cl 3p"], [11.8, 20.9, 2, "85% Cl 3p"], [12.3, 22.1, 2, "45% Cl 3p, 28% Te 5p"], [13.5, 28.1, 2, "26% C 2p, 24% H 1s"], [14.8, 32.6, 2, "31% C 2p, 30% N 2p"], [15.4, 26.9, 2, "49% C 2p, 26% H 1s"], [16.5, 32.6, 2, "36% N 2p, 27% C 2p"], [19.6, 22.6, 2, "45% Te 5s, 20% N 2p"], [22.3, 34.2, 2, "31% C 2s, 27% H 1s"], [24.7, 15.1, 2, "81% Cl 3s"], [27.9, 45.2, 2, "50% N 2s"], [280.4, 435.5, 2, "99% C 1s", "DFT's"], [392.8, 601.4, 2, "100% N 1s", "DFT's"]], "BEB_cross_section_Å²": {"10 eV": 0.505, "12 eV": 1.4, "15 eV": 3.43, "20 eV": 6.79, "30 eV": 11.2, "50 eV": 14.2, "70 eV": 14.5, "100 eV": 13.7, "200 eV": 10.4, "500 eV": 5.9, "1000 eV": 3.53}, "its_peak": {"eV": 64, "Å²": 14.6}, "BEB_rate_coefficient_for_Maxwellian_electrons_m³_per_s": {"kT = 2 eV": 7.5e-16, "kT = 3 eV": 4.9e-15, "kT = 5 eV": 2.6e-14, "kT = 10 eV": 1.2e-13}, "agreement": "Its first level, at 8.34 eV, is 1% below ωB97M-V's vertical ionisation energy without its spin–orbit shift. Its peak is 12% above that on Hartree–Fock's levels, and its rate at kT = 3 eV is 21% above theirs."}, "in_ωB97M-V": {"dipole_moment_D": 2.18, "mean_polarisability_Å³": 11.5}, "atoms_in_ωB97X-D3(BJ)_Å": "Te 0.000 0.000 0.000; Cl -0.845 1.335 1.746; C -0.268 2.302 -1.858; N 0.668 1.380 -1.222; H 0.249 2.853 -2.648; H -0.703 3.020 -1.153; H -1.078 1.730 -2.311; H 1.508 1.832 -0.890", "run_times": ["ωB97X-D3(BJ) relaxations of a neutral species, with its vibrations, and its single points in four functionals and with spin–orbit coupling, and its ions at that structure, its Hartree–Fock orbitals and its dipole in small fields, in PySCF (8 atoms): 669 s on 4 vCPUs (Intel Xeon).", "ωB97X-D3(BJ) single points of a neutral and its cation, with the neutral's Hartree–Fock orbitals and G0W0 levels, in PySCF (8 atoms): 40 s on 4 vCPUs (Intel Xeon)."]}